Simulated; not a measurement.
{"material": "amorphous Si₀.₇Hf₀.₃O₁.₇₁N₀.₁₉ on Si", "family": "amorphous insulators on silicon, germanium and other cubic channels", "design": {"channel": "Si", "host": "Si", "guest": "Hf", "share": 0.3, "nitrogen": 0.1}, "what": "one periodic stack of amorphous Si₀.₇Hf₀.₃O₁.₇₁N₀.₁₉ and Si(001), with two interfaces", "formula": "Hf13N10O87Si118", "method": "A stack is periodic, with two abrupt interfaces on Si(001), and has no native oxide, interlayer, hydrogen or fixed charge. The insulator has just enough extra anions to take the electrons of the faces' cut bonds. The insulator was melted and quenched between the faces by the learned potential PET-MAD, with every mass set to 25 u, under restraints that keep the channel whole, its back bonds free of anions, the anions apart and the film unpolarised. Then r²SCAN relaxed it for up to about eight steps at one k-point, with the channel's inner planes held, and lined up the two sides by the potentials at their atoms. The insulator's edges are medians over 6 cells of the glass alone, which PET-MAD quenched and r²SCAN relaxed. They are from PBE0 with 1/ε∞ of exact exchange, in one snapshot of PET-MAD's zero-point and 300 K vibrations. The channel's edges are HSE06's at r²SCAN's lattice, with the valence edge raised as spin–orbit coupling raises r²SCAN's. The code is our DFT code, but for the channel's lattice and spin–orbit shift and the glass's ε∞, which are VASP's.", "check_against_measurements": {"summary": "This method failed its check, against internal photoemission from one group on 12 channels and photoemission from seven groups on silicon. Between channels, a change in the insulator's conduction edge over the channel's valence edge was 0.68 eV off (root mean square), where 0.5 was allowed and predicting no change gives 0.70. A change of insulator was 0.69 eV off for electrons, against 0.64, and 0.87 for holes, against 0.92. Without silica, both were about twice as far off as predicting no change. Against internal photoemission, the conduction edges of insulators other than silica lay 0.5 eV too low on silicon, on average, and 0.5 eV too high on germanium. Barriers for holes were 0.7 eV too high on average, and Al₂O₃'s and HfO₂'s on silicon 0.9 to 2.3 eV too high. Nine of the alloy channels weren't compared, SiGe among them. The channel's gap, which the barrier for electrons subtracts, is unchecked, as are the density, the permittivity and the bonds.", "properties": {}}, "caveats": ["The potential feels no long-range field, and it sets where the ions near the interface end up, and so the interface's dipole. Melting eight pairs again in r²SCAN moved their mean barriers by up to 0.7 eV, and the standard errors leave that out.", "A stack has a gap if r²SCAN gives it over 0.3 eV at its one k-point. The others are averaged in, and the mean is unsound if they are the majority.", "By our own rule, a cell is partly crystallised if its cations' strongest Bragg peak is over half a perfect crystal's. Glassy ones have 0.15 to 0.4 of it, and some lie between.", "The hybrid's gaps of these glasses can miss those of real films by about 2 eV either way. Silica's is 9.9 eV against a measured 8.9 (Afanas'ev and Stesmans, 2000)."], "against_photoemission": "This very pair wasn't compared. In the check's Si₀.₆Hf₀.₄O₂ on Si, the insulator's conduction edge over the channel's valence edge is 0.28 eV above one group's measured value, and the barrier for holes is 1.22 eV above one group's measured value. Nitrogen moves the valence edge, and this design may miss by another amount.", "this_stack": {"electron_barrier_ev": 2.179, "hole_barrier_ev": 4.297, "r2scan_gap_at_one_k_point_ev": 1.249}, "mean_of_all_stacks": {"electron_barrier_ev": 2.435, "hole_barrier_ev": 4.039, "percent_with_a_gap": 90.0}, "partly_crystallised": false, "strongest_bragg_peak_of_the_cations": 0.241, "mean_atom_of_the_channel_faces": {"bonds_to_insulator_anions": 2.0, "bonds_to_insulator_cations": 0.0, "bonds_along_the_face": 0.0, "share_with_under_four_bonds": 0.0}, "largest_force_left_ev_angstrom": 0.037, "quench_ps": 14.1, "structure_from_learned_potential": {"lattice_angstrom": [[10.88, 0.0, 0.0], [0.0, 10.88, 0.0], [0.0, 0.0, 31.732]], "sites_fractional": [["Si", 0.0271, 0.0363, 0.431], ["Si", 0.2426, 0.2356, 0.4271], ["Si", 0.9845, 0.484, 0.4296], ["Si", 0.2746, 0.7773, 0.4289], ["Si", 0.4781, 0.9818, 0.425], ["Si", 0.781, 0.2751, 0.4288], ["Si", 0.5267, 0.5381, 0.4304], ["Si", 0.7487, 0.7341, 0.4253], ["Si", 0.1322, 0.3814, 0.3876], ["Si", 0.3786, 0.1276, 0.3836], ["Si", 0.1252, 0.8807, 0.3888], ["Si", 0.3793, 0.6335, 0.3863], ["Si", 0.6257, 0.3793, 0.3901], ["Si", 0.8827, 0.1325, 0.3856], ["Si", 0.6327, 0.8794, 0.3859], ["Si", 0.8828, 0.6225, 0.3838], ["Si", 0.0072, 0.256, 0.3429], ["Si", 0.2488, 0.0011, 0.343], ["Si", 0.0048, 0.7544, 0.3437], ["Si", 0.2547, 0.5051, 0.3441], ["Si", 0.5053, 0.2553, 0.344], ["Si", 0.755, 0.0056, 0.3435], ["Si", 0.5051, 0.7544, 0.3427], ["Si", 0.7497, 0.4991, 0.3433], ["Si", 0.125, 0.125, 0.3], ["Si", 0.375, 0.375, 0.3], ["Si", 0.125, 0.625, 0.3], ["Si", 0.375, 0.875, 0.3], ["Si", 0.625, 0.125, 0.3], ["Si", 0.875, 0.375, 0.3], ["Si", 0.625, 0.625, 0.3], ["Si", 0.875, 0.875, 0.3], ["Si", 0.0, 0.0, 0.2571], ["Si", 0.25, 0.25, 0.2571], ["Si", 0.0, 0.5, 0.2571], ["Si", 0.25, 0.75, 0.2571], ["Si", 0.5, 0.0, 0.2571], ["Si", 0.75, 0.25, 0.2571], ["Si", 0.5, 0.5, 0.2571], ["Si", 0.75, 0.75, 0.2571], ["Si", 0.125, 0.375, 0.2143], ["Si", 0.375, 0.125, 0.2143], ["Si", 0.125, 0.875, 0.2143], ["Si", 0.375, 0.625, 0.2143], ["Si", 0.625, 0.375, 0.2143], ["Si", 0.875, 0.125, 0.2143], ["Si", 0.625, 0.875, 0.2143], ["Si", 0.875, 0.625, 0.2143], ["Si", 0.0, 0.25, 0.1714], ["Si", 0.25, 0.0, 0.1714], ["Si", 0.0, 0.75, 0.1714], ["Si", 0.25, 0.5, 0.1714], ["Si", 0.5, 0.25, 0.1714], ["Si", 0.75, 0.0, 0.1714], ["Si", 0.5, 0.75, 0.1714], ["Si", 0.75, 0.5, 0.1714], ["Si", 0.125, 0.125, 0.1286], ["Si", 0.375, 0.375, 0.1286], ["Si", 0.125, 0.625, 0.1286], ["Si", 0.375, 0.875, 0.1286], ["Si", 0.625, 0.125, 0.1286], ["Si", 0.875, 0.375, 0.1286], ["Si", 0.625, 0.625, 0.1286], ["Si", 0.875, 0.875, 0.1286], ["Si", 0.0002, 0.9988, 0.0868], ["Si", 0.2445, 0.2532, 0.0855], ["Si", 0.0009, 0.4978, 0.0835], ["Si", 0.2527, 0.7472, 0.0849], ["Si", 0.5028, 0.9915, 0.0836], ["Si", 0.7523, 0.2459, 0.0868], ["Si", 0.4981, 0.5024, 0.0878], ["Si", 0.7471, 0.7444, 0.0818], ["Si", 0.126, 0.378, 0.0378], ["Si", 0.3607, 0.1116, 0.0465], ["Si", 0.1214, 0.8697, 0.0445], ["Si", 0.3802, 0.6224, 0.042], ["Si", 0.6187, 0.369, 0.049], ["Si", 0.8711, 0.1179, 0.0436], ["Si", 0.6159, 0.863, 0.035], ["Si", 0.8666, 0.6046, 0.0385], ["Si", 0.0106, 0.2263, 0.0014], ["Si", 0.2166, 0.0173, 0.0009], ["Si", 0.9805, 0.7575, 0.0039], ["Si", 0.2904, 0.4759, 0.9971], ["Si", 0.4746, 0.2548, 0.0118], ["Si", 0.7764, 0.9675, 0.9994], ["Si", 0.5163, 0.7033, 0.9904], ["Si", 0.7076, 0.4936, 0.9976], ["O", 0.2631, 0.9718, 0.9545], ["O", 0.1201, 0.4353, 0.8806], ["O", 0.8938, 0.5923, 0.6546], ["O", 0.1721, 0.1369, 0.9006], ["O", 0.6248, 0.8893, 0.5148], ["O", 0.9792, 0.0203, 0.4794], ["O", 0.2131, 0.6343, 0.707], ["Hf", 0.4383, 0.9131, 0.5121], ["O", 0.2835, 0.6538, 0.794], ["O", 0.2231, 0.5397, 0.5282], ["O", 0.2304, 0.7284, 0.9057], ["O", 0.4124, 0.3159, 0.8985], ["Hf", 0.6823, 0.0708, 0.5078], ["O", 0.9695, 0.1576, 0.7894], ["O", 0.5234, 0.7343, 0.6159], ["O", 0.7418, 0.2036, 0.4717], ["Hf", 0.055, 0.4823, 0.6492], ["O", 0.0353, 0.539, 0.4739], ["N", 0.4966, 0.763, 0.8237], ["O", 0.0526, 0.6813, 0.7661], ["O", 0.2052, 0.7071, 0.4673], ["Si", 0.782, 0.1857, 0.7028], ["Si", 0.1308, 0.6235, 0.5009], ["Si", 0.6985, 0.955, 0.6641], ["N", 0.385, 0.5444, 0.6412], ["Si", 0.2613, 0.2814, 0.7118], ["Si", 0.2059, 0.9928, 0.9071], ["O", 0.4825, 0.518, 0.4793], ["Si", 0.5269, 0.5989, 0.6386], ["O", 0.2237, 0.8428, 0.7457], ["Hf", 0.8924, 0.6163, 0.7814], ["O", 0.7292, 0.3063, 0.6757], ["O", 0.4584, 0.1136, 0.81], ["O", 0.4289, 0.7328, 0.5188], ["O", 0.5322, 0.0475, 0.4689], ["O", 0.1793, 0.0095, 0.6338], ["O", 0.8781, 0.017, 0.8493], ["Si", 0.0878, 0.7541, 0.9129], ["Si", 0.9955, 0.5137, 0.8735], ["Si", 0.6997, 0.9871, 0.7555], ["O", 0.793, 0.3065, 0.5945], ["Hf", 0.0169, 0.9991, 0.6591], ["Si", 0.8752, 0.7322, 0.6319], ["Hf", 0.765, 0.774, 0.5282], ["O", 0.9164, 0.2355, 0.7134], ["O", 0.3865, 0.1266, 0.6132], ["O", 0.6955, 0.1349, 0.7411], ["O", 0.2622, 0.0669, 0.772], ["Hf", 0.1108, 0.8032, 0.5839], ["O", 0.3881, 0.5896, 0.8731], ["Si", 0.5061, 0.6058, 0.521], ["Si", 0.8408, 0.3353, 0.9291], ["O", 0.6185, 0.0265, 0.63], ["Hf", 0.5691, 0.2578, 0.9174], ["N", 0.3788, 0.2944, 0.7505], ["N", 0.0654, 0.035, 0.7215], ["O", 0.0195, 0.3578, 0.6068], ["O", 0.8795, 0.8615, 0.9913], ["O", 0.9559, 0.1828, 0.5447], ["Si", 0.3129, 0.0536, 0.6493], ["Si", 0.6815, 0.7598, 0.7], ["Hf", 0.2964, 0.4829, 0.581], ["O", 0.0573, 0.7116, 0.5331], ["O", 0.4059, 0.5228, 0.7249], ["O", 0.0681, 0.9608, 0.5555], ["O", 0.7642, 0.7191, 0.8151], ["N", 0.6198, 0.6001, 0.9775], ["Si", 0.1574, 0.9683, 0.7594], ["O", 0.2938, 0.2791, 0.4748], ["Si", 0.4653, 0.4283, 0.758], ["O", 0.2959, 0.1527, 0.6872], ["O", 0.3222, 0.0731, 0.5212], ["O", 0.1379, 0.1347, 0.4386], ["Si", 0.9661, 0.0361, 0.5302], ["O", 0.5431, 0.189, 0.9717], ["Si", 0.3077, 0.5294, 0.6871], ["O", 0.8457, 0.722, 0.5821], ["O", 0.2874, 0.5296, 0.9484], ["Si", 0.3421, 0.6411, 0.9187], ["Si", 0.933, 0.2447, 0.5916], ["Hf", 0.4745, 0.9684, 0.8464], ["O", 0.953, 0.1339, 0.6235], ["N", 0.2163, 0.402, 0.6797], ["O", 0.6418, 0.4855, 0.6342], ["O", 0.8929, 0.4523, 0.9047], ["O", 0.2932, 0.3047, 0.5586], ["O", 0.1457, 0.5781, 0.6108], ["Si", 0.9387, 0.016, 0.8034], ["Si", 0.4158, 0.841, 0.6113], ["O", 0.8196, 0.7722, 0.4687], ["Si", 0.4094, 0.6313, 0.823], ["O", 0.7588, 0.6774, 0.7326], ["O", 0.0673, 0.9408, 0.8003], ["O", 0.6526, 0.8808, 0.871], ["O", 0.6508, 0.6365, 0.5269], ["Si", 0.0249, 0.175, 0.7422], ["N", 0.3758, 0.8831, 0.4484], ["O", 0.6097, 0.4203, 0.7434], ["O", 0.7581, 0.0165, 0.9513], ["O", 0.3807, 0.3564, 0.9908], ["O", 0.4345, 0.7271, 0.9467], ["O", 0.1385, 0.2671, 0.7412], ["O", 0.4633, 0.5258, 0.5618], ["O", 0.1128, 0.122, 0.9897], ["O", 0.0502, 0.7185, 0.9606], ["O", 0.5911, 0.6435, 0.6852], ["Si", 0.1965, 0.6978, 0.7545], ["O", 0.806, 0.0561, 0.6766], ["O", 0.2877, 0.7866, 0.5936], ["O", 0.9409, 0.5064, 0.8267], ["O", 0.5651, 0.2552, 0.6173], ["O", 0.0833, 0.9026, 0.9032], ["O", 0.466, 0.9382, 0.5768], ["O", 0.0089, 0.6617, 0.8834], ["O", 0.264, 0.2569, 0.8241], ["Hf", 0.2379, 0.2969, 0.8816], ["O", 0.8815, 0.3804, 0.4423], ["Si", 0.3052, 0.215, 0.52], ["O", 0.8723, 0.4782, 0.7399], ["Si", 0.6799, 0.3383, 0.6255], ["Hf", 0.728, 0.4975, 0.7063], ["O", 0.9471, 0.271, 0.9566], ["O", 0.465, 0.5007, 0.8033], ["N", 0.756, 0.8113, 0.6558], ["Hf", 0.7472, 0.0333, 0.8913], ["Si", 0.3426, 0.1836, 0.789], ["O", 0.8271, 0.9778, 0.5369], ["O", 0.3167, 0.9601, 0.8741], ["O", 0.6319, 0.9389, 0.7981], ["O", 0.6379, 0.6374, 0.4357], ["O", 0.5777, 0.1328, 0.5518], ["O", 0.5701, 0.0967, 0.8859], ["O", 0.843, 0.9601, 0.7677], ["N", 0.639, 0.9074, 0.7133], ["Si", 0.6472, 0.7993, 0.8259], ["N", 0.0017, 0.8222, 0.6371], ["Si", 0.5292, 0.1129, 0.6], ["O", 0.7245, 0.385, 0.9577], ["O", 0.7625, 0.2353, 0.9002], ["O", 0.3895, 0.9221, 0.6548]]}, "structure_after_r2scan": {"lattice_angstrom": [[10.88, 0.0, 0.0], [0.0, 10.88, 0.0], [0.0, 0.0, 31.732]], "sites_fractional": [["Si", 0.0287, 0.0387, 0.4303], ["Si", 0.2423, 0.2359, 0.4251], ["Si", 0.9877, 0.4813, 0.4279], ["Si", 0.2761, 0.7807, 0.4279], ["Si", 0.4789, 0.9829, 0.4233], ["Si", 0.7822, 0.2775, 0.4288], ["Si", 0.528, 0.5396, 0.4346], ["Si", 0.7474, 0.7347, 0.4253], ["Si", 0.1326, 0.3807, 0.3857], ["Si", 0.3793, 0.1284, 0.3826], ["Si", 0.1257, 0.8827, 0.3886], ["Si", 0.3813, 0.6319, 0.3883], ["Si", 0.625, 0.3816, 0.392], ["Si", 0.8816, 0.1328, 0.386], ["Si", 0.6334, 0.8795, 0.3858], ["Si", 0.8834, 0.6233, 0.3844], ["Si", 0.0063, 0.2545, 0.3423], ["Si", 0.2487, 0.0016, 0.3423], ["Si", 0.0049, 0.7549, 0.3436], ["Si", 0.2569, 0.5065, 0.3437], ["Si", 0.5068, 0.2575, 0.3439], ["Si", 0.7554, 0.0055, 0.3432], ["Si", 0.5051, 0.7529, 0.343], ["Si", 0.7493, 0.4998, 0.3438], ["Si", 0.125, 0.125, 0.3], ["Si", 0.375, 0.375, 0.3], ["Si", 0.125, 0.625, 0.3], ["Si", 0.375, 0.875, 0.3], ["Si", 0.625, 0.125, 0.3], ["Si", 0.875, 0.375, 0.3], ["Si", 0.625, 0.625, 0.3], ["Si", 0.875, 0.875, 0.3], ["Si", 0.0, 0.0, 0.2571], ["Si", 0.25, 0.25, 0.2571], ["Si", 0.0, 0.5, 0.2571], ["Si", 0.25, 0.75, 0.2571], ["Si", 0.5, 0.0, 0.2571], ["Si", 0.75, 0.25, 0.2571], ["Si", 0.5, 0.5, 0.2571], ["Si", 0.75, 0.75, 0.2571], ["Si", 0.125, 0.375, 0.2143], ["Si", 0.375, 0.125, 0.2143], ["Si", 0.125, 0.875, 0.2143], ["Si", 0.375, 0.625, 0.2143], ["Si", 0.625, 0.375, 0.2143], ["Si", 0.875, 0.125, 0.2143], ["Si", 0.625, 0.875, 0.2143], ["Si", 0.875, 0.625, 0.2143], ["Si", 0.0, 0.25, 0.1714], ["Si", 0.25, 0.0, 0.1714], ["Si", 0.0, 0.75, 0.1714], ["Si", 0.25, 0.5, 0.1714], ["Si", 0.5, 0.25, 0.1714], ["Si", 0.75, 0.0, 0.1714], ["Si", 0.5, 0.75, 0.1714], ["Si", 0.75, 0.5, 0.1714], ["Si", 0.125, 0.125, 0.1286], ["Si", 0.375, 0.375, 0.1286], ["Si", 0.125, 0.625, 0.1286], ["Si", 0.375, 0.875, 0.1286], ["Si", 0.625, 0.125, 0.1286], ["Si", 0.875, 0.375, 0.1286], ["Si", 0.625, 0.625, 0.1286], ["Si", 0.875, 0.875, 0.1286], ["Si", 0.9987, 0.0004, 0.0866], ["Si", 0.2444, 0.2536, 0.0857], ["Si", 0.9993, 0.4999, 0.0838], ["Si", 0.2515, 0.7485, 0.0851], ["Si", 0.5015, 0.9928, 0.0838], ["Si", 0.7502, 0.2477, 0.0869], ["Si", 0.4975, 0.5025, 0.0876], ["Si", 0.7456, 0.7453, 0.0817], ["Si", 0.1234, 0.3786, 0.0386], ["Si", 0.3603, 0.1131, 0.0462], ["Si", 0.1204, 0.8707, 0.0442], ["Si", 0.3771, 0.623, 0.042], ["Si", 0.618, 0.3696, 0.048], ["Si", 0.8673, 0.1201, 0.0434], ["Si", 0.6117, 0.8633, 0.035], ["Si", 0.8656, 0.6062, 0.038], ["Si", 0.0074, 0.2288, 0.0023], ["Si", 0.213, 0.0211, 0.0015], ["Si", 0.9768, 0.7618, 0.004], ["Si", 0.2854, 0.476, 0.9983], ["Si", 0.4722, 0.2572, 0.0112], ["Si", 0.7713, 0.9689, 0.0005], ["Si", 0.5131, 0.7025, 0.9907], ["Si", 0.7068, 0.4957, 0.9973], ["O", 0.2609, 0.977, 0.9551], ["O", 0.1157, 0.4424, 0.8775], ["O", 0.8824, 0.5911, 0.6517], ["O", 0.1723, 0.147, 0.9026], ["O", 0.6215, 0.8944, 0.5154], ["O", 0.9808, 0.019, 0.4789], ["O", 0.2064, 0.6399, 0.7065], ["Hf", 0.4352, 0.9198, 0.511], ["O", 0.2673, 0.6509, 0.7938], ["O", 0.2335, 0.5505, 0.5271], ["O", 0.2255, 0.7337, 0.9073], ["O", 0.4136, 0.3227, 0.898], ["Hf", 0.6746, 0.0782, 0.5072], ["O", 0.9484, 0.1537, 0.7885], ["O", 0.499, 0.7414, 0.6163], ["O", 0.7406, 0.2101, 0.4725], ["Hf", 0.0396, 0.4781, 0.6496], ["O", 0.0504, 0.5315, 0.4712], ["N", 0.4817, 0.759, 0.8248], ["O", 0.0371, 0.6796, 0.763], ["O", 0.2062, 0.7163, 0.4673], ["Si", 0.7632, 0.178, 0.7015], ["Si", 0.1348, 0.6249, 0.4984], ["Si", 0.6832, 0.9491, 0.6619], ["N", 0.3686, 0.5397, 0.6401], ["Si", 0.2425, 0.2845, 0.7132], ["Si", 0.2021, 0.001, 0.9082], ["O", 0.4893, 0.5228, 0.4852], ["Si", 0.5085, 0.5916, 0.6278], ["O", 0.2119, 0.8441, 0.7473], ["Hf", 0.8763, 0.6136, 0.7779], ["O", 0.7128, 0.2963, 0.6729], ["O", 0.4477, 0.1156, 0.8088], ["O", 0.4292, 0.74, 0.5215], ["O", 0.5319, 0.0504, 0.4672], ["O", 0.1574, 0.0273, 0.6342], ["O", 0.8622, 0.0108, 0.8483], ["Si", 0.0824, 0.7602, 0.9124], ["Si", 0.99, 0.5197, 0.8715], ["Si", 0.6802, 0.9788, 0.7528], ["O", 0.7795, 0.298, 0.591], ["Hf", 0.0001, 0.9967, 0.6597], ["Si", 0.8699, 0.7339, 0.6322], ["Hf", 0.7678, 0.7862, 0.5277], ["O", 0.8973, 0.2287, 0.7124], ["O", 0.3678, 0.1313, 0.6134], ["O", 0.6736, 0.1273, 0.7388], ["O", 0.2438, 0.0699, 0.774], ["Hf", 0.0866, 0.7946, 0.5825], ["O", 0.3703, 0.5857, 0.8729], ["Si", 0.5107, 0.617, 0.5253], ["Si", 0.8397, 0.3375, 0.9285], ["O", 0.6035, 0.0238, 0.6288], ["Hf", 0.5701, 0.265, 0.917], ["N", 0.3594, 0.2969, 0.7517], ["N", 0.0516, 0.034, 0.7216], ["O", 0.0027, 0.3433, 0.6121], ["O", 0.8776, 0.867, 0.9912], ["O", 0.9589, 0.1851, 0.5441], ["Si", 0.293, 0.0613, 0.6497], ["Si", 0.6623, 0.751, 0.6953], ["Hf", 0.2868, 0.4848, 0.5805], ["O", 0.0501, 0.7036, 0.5298], ["O", 0.3965, 0.5215, 0.7236], ["O", 0.0549, 0.9548, 0.5558], ["O", 0.7483, 0.7169, 0.8121], ["N", 0.6213, 0.6045, 0.978], ["Si", 0.1427, 0.9687, 0.7599], ["O", 0.2985, 0.284, 0.4718], ["Si", 0.4504, 0.4277, 0.7579], ["O", 0.2814, 0.1572, 0.6887], ["O", 0.3141, 0.0774, 0.5188], ["O", 0.1377, 0.1384, 0.4398], ["Si", 0.9627, 0.0388, 0.5291], ["O", 0.5394, 0.1932, 0.9701], ["Si", 0.2956, 0.5311, 0.6868], ["O", 0.8658, 0.7371, 0.5805], ["O", 0.2755, 0.5288, 0.9491], ["Si", 0.3328, 0.6399, 0.9194], ["Si", 0.9189, 0.2356, 0.5913], ["Hf", 0.4678, 0.9744, 0.8465], ["O", 0.9238, 0.1173, 0.6203], ["N", 0.1989, 0.4063, 0.6819], ["O", 0.6293, 0.4743, 0.6304], ["O", 0.8901, 0.4533, 0.9028], ["O", 0.2933, 0.3111, 0.5556], ["O", 0.1311, 0.5636, 0.608], ["Si", 0.9193, 0.0112, 0.8021], ["Si", 0.3919, 0.8456, 0.6116], ["O", 0.8176, 0.7782, 0.4687], ["Si", 0.3934, 0.6298, 0.8232], ["O", 0.7369, 0.6703, 0.7292], ["O", 0.049, 0.938, 0.7994], ["O", 0.6419, 0.8829, 0.8688], ["O", 0.6546, 0.6483, 0.5323], ["Si", 0.0066, 0.1728, 0.7419], ["N", 0.379, 0.8843, 0.4478], ["O", 0.5945, 0.4144, 0.7429], ["O", 0.7451, 0.0143, 0.952], ["O", 0.3789, 0.3596, 0.9904], ["O", 0.4309, 0.7207, 0.9465], ["O", 0.1177, 0.268, 0.7416], ["O", 0.4705, 0.5453, 0.5705], ["O", 0.1087, 0.1245, 0.9895], ["O", 0.0405, 0.7228, 0.9595], ["O", 0.5798, 0.6334, 0.6776], ["Si", 0.183, 0.6988, 0.7541], ["O", 0.7912, 0.0472, 0.6767], ["O", 0.2653, 0.7902, 0.593], ["O", 0.931, 0.5139, 0.825], ["O", 0.5508, 0.2459, 0.6137], ["O", 0.0801, 0.9097, 0.9033], ["O", 0.4469, 0.9463, 0.5781], ["O", 0.0054, 0.6674, 0.882], ["O", 0.2557, 0.2587, 0.8263], ["Hf", 0.2367, 0.3071, 0.8832], ["O", 0.8838, 0.3813, 0.4429], ["Si", 0.3034, 0.2198, 0.5171], ["O", 0.8539, 0.4763, 0.736], ["Si", 0.6655, 0.328, 0.6223], ["Hf", 0.705, 0.4912, 0.703], ["O", 0.9453, 0.2782, 0.9576], ["O", 0.4514, 0.5011, 0.8028], ["N", 0.7419, 0.8061, 0.6521], ["Hf", 0.7378, 0.0328, 0.8921], ["Si", 0.3283, 0.1847, 0.7899], ["O", 0.8214, 0.9866, 0.5358], ["O", 0.3111, 0.9687, 0.8744], ["O", 0.6105, 0.9322, 0.795], ["O", 0.6384, 0.6402, 0.4396], ["O", 0.5557, 0.1268, 0.549], ["O", 0.5658, 0.1025, 0.8846], ["O", 0.8238, 0.9554, 0.7661], ["N", 0.6226, 0.8985, 0.7102], ["Si", 0.6312, 0.796, 0.8248], ["N", 0.9979, 0.8184, 0.6412], ["Si", 0.5071, 0.1018, 0.5976], ["O", 0.7209, 0.3887, 0.9557], ["O", 0.7639, 0.2337, 0.9002], ["O", 0.3646, 0.9269, 0.6548]]}, "definitions": "The barrier for holes is the channel's valence edge less the insulator's, and that for electrons is the insulator's conduction edge less the channel's. By our own rule, the glass's valence edge passes over one filled level for every 20 anions, which in oxides usually puts it 0.2 to 0.7 eV under the highest, and with nitrogen can put it further. Its conduction edge passes over up to as many empty levels that are spread over fewer than ten atoms.", "run_times": ["r²SCAN and HSE06 on the channel's crystal in our DFT code (8 atoms): 26 s on 16 vCPUs (Intel Xeon).", "melt, quench and vibrations of the glass with PET-MAD, 6 runs (116 atoms): 943 to 2,788 s each on 4 vCPUs (AMD EPYC, Intel Xeon).", "r²SCAN relaxation of the glass in our DFT code, 6 runs (116 atoms): 164 to 532 s each on 16 vCPUs (AMD EPYC, Intel Xeon).", "levels of the glass in our DFT code, once with HSE06 and twice with dielectric-dependent PBE0, 6 runs (116 atoms): 365 to 622 s each on 16 vCPUs (AMD EPYC, Intel Xeon).", "melt and quench of the insulator on the channel with PET-MAD, 10 runs (228 atoms): 996 to 1,320 s each on 16 vCPUs (AMD EPYC).", "r²SCAN relaxation of the stack in our DFT code, 10 runs (228 atoms): 113 to 448 s each on 16 vCPUs (Intel Xeon)."]}